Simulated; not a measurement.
{"formula": "KBePO4", "space_group": "Pna2_1", "property": "point defect", "of": {"defect": "interstitial K"}, "method": {"name": "r²SCAN supercell at one k-point, searched from several starting structures in PBEsol, relaxed in VASP, given its energies by single points in our DFT code, corrected for its size, and set against HSE06's band edges", "program": "VASP 6.6.1 for the supercells' structures, with our DFT code for their energies, our DFT code for the band edges and the permittivity, and pydefect 0.10.1 for the correction", "known_error": "This sort of defect wasn't checked systematically, but donors' levels deeper than 0.1 eV were 0.4 eV from measured ones on average, and anion vacancies' 0.6 eV; formation energies were 0.5 eV off for Schottky and Frenkel pairs, nearly all in halides, and a like calculation of neutral oxygen vacancies was 0.8 eV off. All those tests but the oxygen vacancies' had VASP's energies for the supercells, and not our DFT code's. The cells weren't relaxed again in our DFT code, which would usually change the energies only slightly."}, "notes": ["Charges from +1 to −1 were calculated, in a supercell of 56 atoms whose images lie 9.7 Å apart. There, at one mean-value k-point, away from Γ, VASP relaxed four defect structures with PBEsol, and then, with r²SCAN, the best at each charge that the defect held. A relaxation stops, often at its first step in the second functional, once it is predicted to gain under 4 meV more in the first or 8 meV in the second, and that gain is counted. One that runs out of steps may have up to 50 meV left. The size correction (after Kumagai and Oba) uses a static permittivity of 6.0 to 7.0 by axis.", "Only its likeliest places were calculated, so a lower one may have been missed. Only the nearest neighbours are listed, so longer bonds may be left out. HSE06 often makes so wide a gap too narrow, by a few tenths of an eV or, in the widest, by over 2 eV, so levels may lie further from one edge or both than is given, and one just inside the true gap may be missed. The edges' error also passes into the formation energies of charged states, and of those with a shallow or localised carrier.", "The remaining notes are on the crystal's structure and ground state.", "The gap in r²SCAN is typically 20 to 30% too narrow, by our tests."], "caution": "Some of these results are doubtful; see the notes after them.", "structure": {"cell": {"a": 8.342, "b": 8.503, "c": 4.93}, "sites": [["K", "4a", 0.0019, 0.2133, 0], ["Be", "4a", 0.1836, 0.4113, 0.5112], ["P", "4a", 0.191, 0.5813, 0.0126], ["O", "4a", 0.009, 0.5914, 0.0126], ["O", "4a", 0.241, 0.2388, 0.6096], ["O", "4a", 0.2474, 0.043, 0.2255], ["O", "4a", 0.2486, 0.4513, 0.2085]], "relaxed_in": "r²SCAN", "starting_structure": "a measured one from the Crystallography Open Database"}, "values": {"host_band_gap_eV": 7.21, "stable_charges": [1, 0], "further_charges_may_be_stable": true, "transition_levels": [{"charges": "+1/0", "above_valence_band_eV": null, "below_conduction_band_eV": null}], "formation_energy_with_fermi_level_at_valence_band_top_eV": {"+1": -2.46, "0": null}, "formation_energy_with_fermi_level_in_mid_gap_eV": 1.15, "growth_for_these_energies": {"favours_the_defect": "most", "chemical_potentials_from_elements_at_0_K_eV": {"K": -1.17}, "in_equilibrium_with": ["solid BeO from the Materials Project", "solid K₃P₇ (structure by analogy)", "solid K₃PO₄ from the Materials Project"]}, "opposite_growth": {"chemical_potentials_from_elements_at_0_K_eV": {"K": -3.83}, "in_equilibrium_with": ["O₂ gas at 1000 K and 1 bar", "solid KBe₂P₃O₁₀ (structure by analogy)", "solid Be₃(PO₄)₂ (structure by analogy)"], "adds_to_formation_energy_eV": 2.66}, "unpaired_electrons": {"+1": 0, "0": 1}}, "ground_state": {"method": "r²SCAN", "program": "our DFT code", "energy_above_hull_meV_per_atom": 0, "magnetic_order": "none"}, "notes_on_the_results": {"notes": ["Aligned by the mean electrostatic potential, HSE06's valence-band top lies 0.86 eV below r²SCAN's, and its conduction-band bottom 0.28 eV above r²SCAN's, whose gap is 6.08 eV with the supercell's settings. Unless it is said below, a deep level stays put while those edges move, so its depth changes by that edge's shift.", "The formation energies and levels are from single points in our DFT code with r²SCAN, at the same k-point, on the structures that VASP relaxed: the perfect cell's and the defect's at charges of +1 and 0, and also as the trapped electron distorts it. The elements' energies are our DFT code's too, as the chemical potentials are. The structures, the spins, the orbitals that decide which states count and the relaxation that follows a capture are VASP's. So are r²SCAN's own gap and band edges above.", "It isn't known whether the defect can turn negative.", "At a charge of +1, it has 7 O at 2.55 to 2.74 Å, 1 Be at 2.71 Å, 3 K at 2.83 to 3.02 Å and 1 P at 2.83 Å. At a charge of 0 the defect has the localised electron. 27% of its orbital is on one P, with 54% in all on three O and 11% on one K nearby. The P's 4 bonds to O, of 1.53 Å, lengthen by between 0.08 and 0.11 Å. The P moves 0.31 Å relative to those neighbours.", "From its element at 0 K, whatever else that would form, it costs 1.17 eV less.", "The following capture's numbers are only for information, and aren't settled, since the energy of one of its two charges isn't. At a charge of 0 the defect can capture a hole from the valence-band top, which frees 6.25 eV. The atoms then move, by 3.2 amu^½ Å in mass-weighted distance, and give 3.18 eV to phonons, so the emission peaks at 3.07 eV. Of that relaxation, 0.52 eV is the correction for the cell's size, mostly for the ions' polarisation beyond it. The motion and its forces are only those within the cell. By the forces that set off that motion, the phonons' mean energy is 77 meV, and so the Huang–Rhys factor is 41. That makes the band 1.16 eV wide at half its height in the cold, and 1.22 eV at 300 K. The two states' parabolas cross 0.74 eV up, which is the classical barrier to capture without light. Any error in HSE06's gap passes into these energies.", "At a charge of 0 the electron is loosely trapped. In our tests such ones came out up to 1.1 eV deeper than in HSE06, so that charge's energy and levels aren't settled.", "These numbers aren't settled, and are only for information. With the Fermi level at the valence-band top, the formation energy came out at 3.79 eV at a charge of 0. A localised carrier's energy is from an orbital of the distorted cell without it, and moves with its band edge from r²SCAN to HSE06. Counted from the valence-band top, the runs put the level (+1/0) at 6.25 eV.", "O₂ is taken as no richer than at 1000 K and 1 bar, and all else is at 0 K. With the Fermi level less than 2.46 eV above the valence-band top its energy is below zero, so it would form until it had pushed the Fermi level back."]}, "run_times": {"this_property": ["Our DFT code, r²SCAN single point (28 atoms, 24 k-points): 12 s on 4 vCPUs (AMD EPYC).", "Our DFT code, HSE06 single point (28 atoms, 16 k-points): 62 s on 16 vCPUs (AMD EPYC).", "Our DFT code, r²SCAN single point with band energies (28 atoms, 54 k-points, bands at 4 k-points): 21 s on 4 vCPUs (AMD EPYC).", "Our DFT code, r²SCAN DFPT Γ-point phonons, permittivity and Born charges with their ground state (28 atoms, 24 k-points, further k-points of its own for the field's response): 67 s on 16 vCPUs (AMD EPYC).", "pydefect, finite-size charge corrections, 11 runs: 2 to 4 s each on 4 vCPUs, summing to 29 s.", "Our DFT code, r²SCAN single point, 4 runs (1 k-point): from 12 s (56 atoms) to 21 s (57 atoms, spin-polarised) on 4 vCPUs (Intel Xeon), summing to 58 s.", "Our DFT code, r²SCAN single point with band energies (28 atoms, 54 k-points, bands at 12 k-points): 28 s on 4 vCPUs (Intel Xeon).", "Its runs, timed or not, include those on the perfect crystal, and any on an element, but not those behind its hull of competing phases."]}}